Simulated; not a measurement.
{"formula": "Ca7Mg3", "space_group": "C2/m", "property": "optical response and colour of a metal", "method": {"name": "r²SCAN", "program": "dft", "known_error": "In our tests on 21 metals, its reflectance near 633 nm missed the measured one by 4 percentage points in the median, but by 19 to 28 in copper, TiN and AuAl₂, and in an earlier test by 38 in VN."}, "notes": ["The spectrum is that of independent particles, without local fields or spin–orbit coupling. The free electrons' damping isn't calculated, but taken as 0.1 eV. The transitions between bands are smeared by 0.1 eV, and their lifetimes, which would smooth peaks and dips, are left out.", "A reflectance is a flat surface's at normal incidence, and the colour is that of its mirror reflection in daylight. They and ε are means over polarisations. The film is free-standing and has that mean ε, and the sunlight is AM1.5G. The sphere is far smaller than the wavelength, and a value for a range is a mean over photon energy.", "The lowest plasmon is taken as the first energy at which ε₁ rises through zero with an ε₂ under 2, or under 5 if that zero is sharp. The strongest peak of energy loss can lie far higher. Over 8 eV ε₁ often grazes zero, so the plasmon can be many eV wide, and another zero could have counted. Its energy hasn't been tested against measurement."], "structure": {"cell": {"a": 18.13, "b": 5.66, "c": 7.26, "beta": 104.49}, "sites": [["Ca", "2a", 0, 0, 0], ["Ca", "4i", 0.2037, 0, 0.6529], ["Ca", "4i", 0.375, 0, 0.1159], ["Ca", "4i", 0.4127, 0, 0.6436], ["Mg", "2c", 0, 0, 0.5], ["Mg", "4i", 0.1927, 0, 0.1708]], "relaxed_in": "r²SCAN", "starting_structure": "a calculated one from the Alexandria database"}, "values": {"unscreened_plasma_energy_of_free_electrons_eV": 3.31, "least_unscreened_plasma_energy_over_polarisations_eV": 2.97, "polarisation_of_plasmon_and_onset": "in the direction in which the crystal conducts best", "lowest_plasmon_eV": 9.12, "interband_onset_eV": null, "reflectance_percent": {"450 nm": 60, "550 nm": 72, "633 nm": 75, "650 nm": 75}, "permittivity_at_633_nm": {"ε1": -9.1, "ε2": 5.2}, "interband_ε2": {"0.5 eV": 83, "0.75 eV": 39, "1 eV": 23, "1.25 eV": 12, "1.5 eV": 8.1, "2 eV": 4.9, "3 eV": 2.8, "5 eV": 3.0}, "plasmonic_quality_−ε1/ε2_at_633_nm": 1.8, "colour_CIELAB": {"L*": 88, "a*": -2, "b*": 10, "C*": 10}, "sunlight_absorbed_by_an_opaque_piece_percent": 25, "daylight_through_a_10_nm_film_percent": 58, "width_of_hyperbolic_range_eV": 0.0, "absorption_of_a_small_sphere_in_water_um2_per_um3": {"400 to 700 nm": 61, "700 to 1350 nm": 4.5}, "mean_interband_ε2_from_800_to_2500_nm": 28}, "ground_state": {"method": "r²SCAN", "program": "dft", "energy_above_hull_meV_per_atom": 39, "magnetic_order": "none"}, "notes_on_the_results": {"notes": ["The free electrons' plasma energy is 3.31 eV (3.5 at 5° from c, 3.4 nearly perpendicular to the bc plane and 3.0 along b). The plasmon is given for light polarised in the direction in which the crystal conducts best. That polarisation's ε₁ first rises through zero at 4.83 eV, but with an ε₂ of 2.3 that is too damped to count as a plasmon. With such a loss a zero counts only if its width is under a fifth of its energy, and this one's width is 2.66 eV. The lowest zero that is sharp, or has little loss, is the plasmon at 9.12 eV.", "Up to 8 eV, the mean ε₂ of the transitions between bands has a local peak of 3.1 at 5.2 eV. For light polarised in the direction in which the crystal conducts best, the ε₂ of the transitions between bands is already over 1 at 0.3 eV, the lowest energy that is looked at, so no onset is given. A clear window, in which it stays under 1 just above the plasmon, is looked for only where the plasmon lies under 5 eV.", "At 633 nm, depending on the polarisation, the reflectance runs from 71 to 77%, a contrast of 6 points.", "Between 0.5 and 5 eV, a small sphere of it in water absorbs with its most prominent peak at 3.88 eV, where its cross-section for each volume is 109 μm² per μm³ and ε is −1.8 + 2.2i for the polarisation that absorbs most. The sphere's plasmon needs ε₁ near −3.5 and a small ε₂.", "From 4.82 eV to 5.03 eV, ε₁ is negative for one polarisation and positive for another. But to count as hyperbolic it has to be larger in size than ε₂ in both, and no such range is 0.05 eV wide. Within that stretch it comes nearest at 4.92 eV, where ε is −0.20 + 3.0i along b and 0.12 + 2.6i at 6° from c."]}, "run_times": {"this_property": ["r²SCAN single point with independent-particle optics (10 atoms, 200 k-points, 100-point k-mesh for the optics, 183 bands, k·p interpolation between the k-points): 64 s on 16 vCPUs (Intel Xeon)."]}}